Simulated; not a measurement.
{"material": "amorphous Si₆₉Y₃₁ oxynitride with 20% N", "family": "silicate glasses and oxynitrides", "design": {"base": "Si", "second": "Y", "second_percent": 31, "third": null, "third_percent": 0, "fourth": null, "fourth_percent": 0, "nitrogen": 20}, "nominal_atomic_percent": {"N": 12.53, "O": 50.12, "Si": 25.77, "Y": 11.58}, "method": "One cell of this glass, which learned potentials quenched from the melt and DFT then relaxed. One cell's values scatter about the glass's. Springs kept the hot anions from pairing. So fast a quench leaves more disorder than a real glass has, and the composition may really crystallise or unmix. VASP then calculated the cells in r²SCAN+rVV10 at one k-point, without spin. A cell counts as relaxed if no force is over 0.15 eV/Å. A learned potential proposes how the ions follow a strain or a field, and directions in which it slides are pinned. That can leave one cell's modulus a fifth too high. The moduli are Voigt's averages, an upper bound. Neighbours are counted within 1.32 times the cation's usual distance to its three nearest anions, and their means are over the cations. The mean bond length averages each kind of bond's median. The formation energy is from the elements' crystals and molecules, whose runs had their own cutoff and k-meshes, with no correction. The electrons' responses are plain r²SCAN's. The spectrum is of independent electrons on a finer mesh, with the empty bands raised by HSE06's shift. Tauc's line is fitted where α is 30,000 to 200,000 per cm, and no gap is given where it ends well below the cells' lowest transitions. The index is at 633 nm, from ε∞ in a finite field, with that spectrum's dispersion.", "check_against_measurements": {"summary": "Against measurements on dense films and bulk glasses of oxides and oxynitrides, this method's mean error, and its root-mean-square error in a change, were: density 1% low and 5% (45 cases); Young's modulus 18% low and 21% (29 cases); index 1% high and 3% (34 cases); dielectric constant κ 3% low and 37% (76 cases); Tauc gap 13% low and 23% (31 cases, and 1 with no value). Over amorphous materials of all sorts, they were 1% high and 2% for 50 bond lengths, and 1% high and 13% for 53 coordination numbers. No formation energy or thermal conductivity was compared.", "properties": {"density": {"bar": "met", "least_change_taken_as_resolved": "12%"}, "Young's modulus": {"bar": "missed, with an error in a change of 21% (23% among films), against a bar of 11% and 64% for predicting no change", "least_change_taken_as_resolved": "26%"}, "refractive index": {"bar": "missed, with an error in a change of 4.1% among films, against a bar of 3.5% and 19% for predicting no change", "least_change_taken_as_resolved": "7%"}, "dielectric constant κ": {"bar": "missed, with an error in a change of 37% (45% among films), against a bar of 15% and 90% for predicting no change", "least_change_taken_as_resolved": "57%"}, "Tauc gap": {"bar": "missed, with an error in a change of 23%, against a bar of 9% and 39% for predicting no change", "least_change_taken_as_resolved": "26%"}, "mean bond length": {"bar": "missed, with an error in a change of 2.7% among films, against a bar of 2% and 22% for predicting no change", "least_change_taken_as_resolved": "4%"}, "mean coordination number": {"bar": "missed, with an error in a change of 13% (15% among films), against a bar of 10% and 69% for predicting no change", "least_change_taken_as_resolved": "17%"}}}, "atoms_in_the_cell": {"N": 12, "O": 50, "Si": 25, "Y": 12}, "density_g_per_cm3": 3.519, "youngs_modulus_gpa": 106.133, "mean_coordination": 4.703, "mean_bond_length_angstrom": 1.937, "formation_energy_ev_per_atom": -2.87, "bulk_modulus_gpa": 78.743, "shear_modulus_gpa": 41.609, "failures": [], "structure_from_the_learned_potential": {"cubic_cell_side_angstrom": 10.924, "positions_angstrom": {"N": [[4.306, 6.976, 2.614], [6.722, 1.454, 3.493], [1.701, 0.942, 9.677], [4.568, 0.65, 9.788], [6.991, 8.441, 5.814], [7.648, 6.209, 4.28], [2.714, 10.535, 1.022], [9.989, 4.682, 3.852], [7.789, 1.598, 1.137], [6.17, 3.971, 8.1], [7.896, 0.197, 5.556], [8.348, 6.31, 6.954]], "O": [[5.487, 3.001, 1.368], [6.155, 10.35, 7.52], [8.724, 6.617, 10.277], [1.05, 2.777, 3.498], [7.5, 3.831, 5.778], [5.785, 5.82, 6.121], [3.225, 4.56, 1.885], [3.118, 2.196, 0.77], [3.794, 4.329, 6.603], [2.222, 5.984, 9.841], [6.909, 8.647, 3.293], [9.44, 2.068, 4.147], [8.918, 9.017, 7.592], [9.513, 8.284, 4.286], [0.469, 1.235, 7.122], [3.279, 7.999, 5.779], [0.456, 7.884, 10.155], [1.579, 7.525, 7.743], [4.338, 7.124, 10.795], [7.583, 1.822, 7.87], [2.84, 1.957, 7.311], [8.564, 8.478, 1.021], [7.393, 10.448, 10.216], [4.476, 6.081, 8.446], [5.608, 2.032, 6.086], [1.557, 6.777, 2.439], [10.624, 10.406, 5.462], [4.242, 4.393, 10.465], [10.085, 2.992, 1.714], [1.099, 3.421, 8.562], [10.406, 10.545, 8.94], [8.976, 6.07, 1.919], [3.797, 9.037, 8.237], [9.598, 3.702, 7.663], [9.047, 10.655, 3.23], [6.914, 7.848, 8.678], [1.992, 10.013, 6.873], [1.999, 0.811, 4.939], [8.29, 3.521, 10.502], [4.067, 1.928, 3.907], [0.662, 9.685, 3.149], [0.826, 4.634, 6.21], [10.101, 1.698, 10.412], [2.649, 5.387, 4.239], [10.86, 5.738, 8.566], [10.781, 10.267, 0.468], [5.257, 10.643, 5.088], [6.588, 6.574, 1.036], [5.57, 8.993, 0.97], [7.526, 3.962, 2.718]], "Si": [[0.109, 4.359, 7.648], [5.392, 1.329, 4.593], [8.282, 0.946, 4.136], [0.123, 0.391, 10.203], [3.135, 0.719, 10.737], [4.012, 3.557, 0.914], [1.555, 1.92, 8.273], [7.788, 7.87, 7.317], [10.411, 3.137, 3.317], [2.704, 8.531, 7.171], [7.429, 5.481, 5.842], [6.768, 2.896, 6.946], [5.211, 7.434, 1.27], [10.23, 9.758, 3.974], [8.169, 6.912, 0.824], [2.947, 5.952, 2.724], [8.519, 5.175, 3.179], [1.097, 0.137, 6.028], [6.62, 10.143, 5.987], [1.033, 6.812, 9.115], [6.866, 2.587, 2.169], [9.121, 2.496, 0.51], [7.869, 7.936, 4.356], [3.822, 5.862, 9.895], [4.999, 4.969, 7.374]], "Y": [[4.133, 0.28, 7.586], [8.326, 4.986, 8.884], [9.199, 0.409, 7.352], [6.65, 1.675, 9.938], [9.281, 8.866, 9.839], [0.573, 6.12, 4.545], [7.363, 10.171, 1.577], [5.561, 9.208, 9.63], [1.333, 8.805, 1.19], [4.994, 7.414, 4.702], [2.552, 3.282, 5.331], [2.283, 0.993, 2.753]]}}, "structure_relaxed_by_dft": {"cubic_cell_side_angstrom": 10.89, "positions_angstrom": {"N": [[4.295, 6.967, 2.628], [6.704, 1.449, 3.482], [1.71, 0.936, 9.651], [4.569, 0.637, 9.756], [6.988, 8.42, 5.786], [7.624, 6.193, 4.248], [2.733, 10.471, 1.017], [9.972, 4.669, 3.84], [7.781, 1.596, 1.133], [6.144, 3.985, 8.06], [7.879, 0.219, 5.554], [8.341, 6.287, 6.91]], "O": [[5.475, 2.975, 1.346], [6.134, 10.301, 7.504], [8.697, 6.601, 10.229], [1.069, 2.757, 3.49], [7.452, 3.819, 5.736], [5.761, 5.838, 6.099], [3.23, 4.549, 1.887], [3.099, 2.175, 0.778], [3.764, 4.339, 6.584], [2.188, 5.933, 9.806], [6.884, 8.64, 3.273], [9.433, 2.059, 4.134], [8.896, 8.998, 7.569], [9.501, 8.255, 4.253], [0.474, 1.259, 7.102], [3.229, 7.992, 5.752], [0.441, 7.851, 10.127], [1.549, 7.476, 7.713], [4.289, 7.078, 10.787], [7.527, 1.822, 7.851], [2.852, 1.967, 7.3], [8.537, 8.452, 1.021], [7.401, 10.424, 10.165], [4.446, 6.088, 8.423], [5.565, 2.023, 6.063], [1.544, 6.757, 2.446], [10.592, 10.375, 5.446], [4.217, 4.356, 10.417], [10.078, 2.978, 1.7], [1.096, 3.42, 8.561], [10.402, 10.5, 8.905], [8.964, 6.04, 1.897], [3.774, 8.991, 8.225], [9.552, 3.639, 7.637], [9.024, 10.625, 3.217], [6.892, 7.8, 8.639], [1.958, 9.984, 6.901], [2.025, 0.79, 4.946], [8.268, 3.539, 10.479], [4.053, 1.922, 3.875], [0.682, 9.68, 3.135], [0.82, 4.6, 6.194], [10.058, 1.694, 10.343], [2.636, 5.366, 4.239], [10.787, 5.704, 8.535], [10.747, 10.246, 0.482], [5.242, 10.597, 5.07], [6.565, 6.545, 1.033], [5.557, 8.96, 0.95], [7.495, 3.958, 2.708]], "Si": [[0.095, 4.321, 7.624], [5.37, 1.319, 4.569], [8.263, 0.952, 4.129], [0.137, 0.389, 10.173], [3.14, 0.703, 10.709], [3.992, 3.533, 0.912], [1.568, 1.927, 8.261], [7.781, 7.84, 7.283], [10.399, 3.133, 3.304], [2.669, 8.499, 7.164], [7.401, 5.47, 5.809], [6.725, 2.895, 6.916], [5.188, 7.405, 1.271], [10.209, 9.734, 3.956], [8.147, 6.885, 0.814], [2.939, 5.935, 2.727], [8.506, 5.159, 3.166], [1.092, 0.141, 6.027], [6.616, 10.114, 5.973], [1.001, 6.768, 9.088], [6.852, 2.579, 2.159], [9.105, 2.495, 0.499], [7.848, 7.913, 4.326], [3.789, 5.828, 9.864], [4.972, 4.983, 7.345]], "Y": [[4.118, 0.274, 7.555], [8.294, 4.976, 8.848], [9.172, 0.446, 7.365], [6.626, 1.677, 9.908], [9.246, 8.856, 9.805], [0.57, 6.115, 4.561], [7.332, 10.144, 1.568], [5.55, 9.179, 9.586], [1.336, 8.757, 1.181], [4.971, 7.452, 4.697], [2.553, 3.261, 5.306], [2.261, 0.94, 2.756]]}}, "run_times": ["melt and quench on the learned potential PET-MAD-S 1.6 (with VASP's single points, to correct its pressure), 6 runs (99 to 102 atoms): 5,055 to 5,480 s each on 4 vCPUs (AMD EPYC).", "r²SCAN+rVV10 relaxation in VASP, 6 runs (99 to 102 atoms): 273 to 534 s each on 16 vCPUs (AMD EPYC).", "r²SCAN response to a field in VASP, 4 runs (99 to 102 atoms): 972 to 1,541 s each on 16 vCPUs (AMD EPYC, Intel Xeon).", "r²SCAN+rVV10 force constants in VASP, 4 runs (99 to 102 atoms): 553 to 830 s each on 16 vCPUs (AMD EPYC, Intel Xeon).", "r²SCAN+rVV10 elastic constants in VASP, 6 runs (99 to 102 atoms): 615 to 1,005 s each on 16 vCPUs (AMD EPYC, Intel Xeon).", "HSE06 levels in VASP, 4 runs (99 to 102 atoms): 128 to 395 s each on 16 vCPUs (AMD EPYC, Intel Xeon).", "r²SCAN optical spectrum in VASP, 4 runs (99 to 102 atoms): 450 to 710 s each on 16 vCPUs (AMD EPYC, Intel Xeon)."]}